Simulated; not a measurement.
{"formula": "TlPuO4", "space_group": "P2_1/c", "property": "orbital make-up of the electronic states", "method": {"name": "r²SCAN+U (U = 1 eV on Pu), with Löwdin's projections of the states", "program": "dft", "known_error": "We haven't tested it with a U on an f shell, and without a U another choice of orbitals often changes a share by 10 to 60% of itself, and typically moves a centre by 0.1 eV, or by 0.3 for an early metal's d and 0.7 for a metal's p."}, "notes": ["The DFT code projects the states on free atoms' orbitals, made orthogonal by Löwdin's method, and our own script averages over energy, so counts and shares are approximate.", "A shell's centre is the mean energy of the middle 80% of its filled states, over all its element's atoms, and its marks are the means around their 10% and 90% points. Its count includes its share of the bonds, so a formally empty shell has one too.", "What a shell has below the lowest energy that is counted, as in the 2s bands of N, O and F, is left out, so its count can be short.", "Energies are from the valence-band top, and states are counted down to −12 eV, or −17 for Tl 6s. A shell may have gaps between its marks, so its centre is a mean and needn't be a level. Weight in a distant band can pull a mark far out, and the centre too.", "The U lowers the filled states of the shell that it acts on and raises the empty ones, so these figures depend on its size.", "In reality the 5f states of Pu are much changed by spin–orbit coupling and by correlation, which are left out, so their figures are only a rough guide.", "The shares of the highest filled and the lowest empty state are means over any states that are degenerate with them. Those within 0.3 eV can differ, since a flatter band nearby can outweigh that state.", "The rest of the states lies in shells that aren't named, such as most elements' outer s, or in no orbital, as between the atoms. Most metals' empty p shells aren't projected on, so their neighbours' counts and shares take in part of that weight.", "The d shell of Pu is wide enough to take in part of the neighbours' states, so its weight in the filled states can be too high.", "These states are calculated without spin–orbit coupling, which would split Tl 6p.", "The remaining notes are on the crystal's structure and ground state.", "With spin–orbit coupling a gap in r²SCAN+U is usually too narrow, so it needn't be nearer the real one than the gap without.", "r²SCAN+U can choose the wrong magnetic order, or give one to a crystal that really has none."], "caution": "The crystal's structure or ground state is in some doubt; see the notes after the results.", "values": {"filled_shells": {"Tl 6s": {"electrons_per_atom": 1.8, "centre_eV": -2.38, "lower_mark_eV": -4.7, "upper_mark_eV": -0.5}, "Tl 6p": {"electrons_per_atom": 0.4, "centre_eV": -3.01, "lower_mark_eV": -4.6, "upper_mark_eV": -0.8}, "Pu 6d": {"electrons_per_atom": 1.7, "centre_eV": -3.44, "lower_mark_eV": -4.7, "upper_mark_eV": -1.9}, "Pu 5f": {"electrons_per_atom": 4.8, "centre_eV": -1.72, "lower_mark_eV": -3.3, "upper_mark_eV": -0.4}, "O 2p": {"electrons_per_atom": 4.4, "centre_eV": -2.3, "lower_mark_eV": -4.1, "upper_mark_eV": -0.5}}, "shares_within_0.3_eV_of_the_valence_band_top_percent": {"O 2p": 62, "Pu 5f": 23, "Tl 6s": 7, "Tl 6p": 1, "the rest": 7}, "shares_within_0.3_eV_of_the_conduction_band_bottom_percent": {"Pu 5f": 83, "O 2p": 12, "Tl 6p": 1, "Pu 6d": 1, "the rest": 3}, "shares_of_the_highest_filled_state_percent": {"O 2p": 59, "Pu 5f": 20, "Tl 6s": 13, "the rest": 7}, "shares_of_the_lowest_empty_state_percent": {"Pu 5f": 84, "O 2p": 10, "Tl 6p": 4, "the rest": 3}}, "structure": {"cell": {"a": 6.217, "b": 5.861, "c": 5.532, "beta": 93.57}, "sites": [["Tl", "2a", 0, 0, 0], ["Pu", "2d", 0.5, 0, 0.5], ["O", "4e", 0.2236, 0.094, 0.5213], ["O", "4e", 0.4122, 0.6685, 0.7115]], "relaxed_in": "r²SCAN+U (U = 1 eV on Pu)", "starting_structure": "a calculated one from the Alexandria database"}, "ground_state": {"method": "r²SCAN+U", "program": "dft", "energy_above_hull_meV_per_atom": 212, "magnetic_order": "antiferromagnetic"}, "notes_on_the_results": {"notes": ["The remaining notes are on the crystal's structure and ground state.", "The ground state's moments on plutonium are the spins alone, without the orbital moments that spin–orbit coupling brings. The real moments on plutonium, and their order, may be quite different, or they may vanish.", "The electrons with a U may settle in several states, and this is the lowest that a search found in this cell."]}, "run_times": {"this_property": ["r²SCAN+U single point with density of states (12 atoms, 100 k-points, 900-point k-mesh for the density of states, spin-polarised): 2.6 min on 16 vCPUs (Intel Xeon)."]}}